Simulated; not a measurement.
{"formula": "CoSBr", "space_group": "Pmmn", "property": "effective masses", "method": {"name": "r²SCAN+rVV10 without spin–orbit coupling or phonons, as the bare bands' conductivity masses, averaged over each edge's carriers at 300 K", "program": "The DFT code and BoltzTraP2 26.3.1", "known_error": "We have no test on the edges of a gap that may lie between d levels, whose masses depend strongly on the functional."}, "notes": ["The layers lie in the ab plane.", "A carrier's mass is the harmonic mean over directions.", "The distance to the next band is the least at one k-point, among the states within 0.1 eV of the edge.", "Coordinates of k are in the reciprocal axes of the conventional cell."], "caution": "Some of these results are doubtful; see the notes after them.", "structure": {"origin_choice": 2, "cell": {"a": 3.374, "b": 4.405, "c": 7.898}, "sites": [["Co", "2a", 0.25, 0.25, 0.1227], ["S", "2b", 0.25, 0.75, 0.0612], ["Br", "2b", 0.25, 0.75, 0.6612]], "relaxed_in": "r²SCAN+rVV10", "starting_structure": "a calculated one, made by putting other elements into a structure from the Materials Project or the Crystallography Open Database and relaxing it with the learned potential PET-OMat"}, "values": {"electron_mass_mₑ": 0.7, "electron_masses_by_direction_mₑ": {"along b": 0.27, "along a": 3.1, "along c": 4.4}, "electron_mass_within_layers_mₑ": 0.49, "electron_density_of_states_mass_mₑ": 1.7, "effective_density_of_conduction_states_at_300_K_per_cm3": 5.5e+19, "conduction_bottom_at": "zone-boundary point k = (0, 0, 0.5)", "distance_to_the_next_conduction_band_eV": 0.0, "hole_mass_mₑ": 0.29, "hole_masses_by_direction_mₑ": {"along b": 0.1, "along a": 5.9, "along c": 7.2}, "hole_mass_within_layers_mₑ": 0.2, "hole_density_of_states_mass_mₑ": 1.6, "effective_density_of_valence_states_at_300_K_per_cm3": 4.9e+19, "valence_top_at": "Γ", "distance_to_the_next_valence_band_eV": 0.21}, "ground_state": {"method": "r²SCAN+rVV10", "program": "dft", "energy_above_hull_meV_per_atom": 63, "magnetic_order": "none"}, "notes_on_the_results": {"notes": ["HSE06 puts the conduction bottom near k = (0.38, 0, 0), so the electrons' masses may differ from these.", "The gap of these bands, 0.14 eV, is well under HSE06's with spin–orbit coupling, 1.11, but HSE06 can overstate the gaps of such compounds, so either may be the nearer.", "The remaining notes are on the crystal's structure and ground state.", "In r²SCAN+rVV10, a gap as narrow as this crystal's is often half the real one, or less."]}, "run_times": {"this_property": ["r²SCAN+rVV10 single point with band energies, 2 runs (6 atoms, 210 k-points): 8 s (bands at 90 k-points) and 11 s (bands at 182 k-points) on 4 vCPUs.", "r²SCAN+rVV10 single point with band energies, 4 runs (6 atoms, 210 k-points): from 4 s (bands at 198 k-points) to 12 s (bands at 320 k-points) on 16 vCPUs, summing to 27 s.", "BoltzTraP2, band interpolation and Boltzmann transport (6 atoms, 4 bands, 686 irreducible k-points): 33 s on 4 vCPUs (Intel Xeon).", "Together these used 11 vCPU-minutes."]}}